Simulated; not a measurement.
{"what": "Modifying a surface, as before an etch: added O, on bare Ta(110)", "coverage": "1 O atom in the cell, which is 1.1 per nm², or 1/12 for each (1×1) cell of the unreconstructed face", "series": "The coverage changes, through 1, 3, 4, 6, 9, 12, 18 and 24 in the cell.", "method": "Plane-wave PAW DFT in our DFT code, with a smooth cutoff centred on 570 eV, a shifted 3×4 mesh, a dipole correction, and Gaussian smearing of 0.2 eV, extrapolated to zero. Slabs and gases were relaxed in r²SCAN+rVV10. RPBE and rev-vdW-DF2 are single points on the r²SCAN+rVV10 structures and lattice, and of those only rev-vdW-DF2 has dispersion. The cell keeps the untreated lattice, so a modified layer can be strained. Energies have no zero-point, thermal or spin–orbit terms, and none is a barrier. Each slab's energy had a search for lower electronic states, spin-polarised ones included. Each gas is the lowest of a few shapes, in each functional's own lowest spin, which needn't be the measured ground state.", "starting_surface": "Ta₆₀, over 92.0 Å². The slab was cut from the bulk crystal, with 5 atomic layers. The lowest 2 are held at the bulk's places.", "search": "Basin hopping with short anneals, on the learned potentials PET-MAD-XS and PET-MAD-S (1.6), which have no spin, tried 6,243 structures, with the added atoms on the surface, in its bonds and beneath it. The surface's own atoms could move, but none was added or lost. A structure didn't count if a molecule had come off, if two like added atoms had bonded, if one lay among the held atoms, or if it stood over 6 Å above the starting top. DFT calculated 2 of them and relaxed 2, with PET-MAD-S choosing the optimiser's steps. DFT ranked them without spin, apart from the few that had a search for lower states. The lowest in this cell needn't be the real surface's form, nor one that it can reach.", "known_errors": "This kind's check against measurements passed for structures, and missed for energies and levels. In r²SCAN+rVV10, 25 bond lengths of adatoms on metals, Si and Ge were off by a mean 1.3% (0.03 Å), and the commonest site was right in all 30 layers, though for I on Ni(100) the lowest structure was a rebuilt one, and not the measured overlayer. It overbound H, O, Cl and I on metals by a mean 12% of the bond to the free atom (0.41 eV in 14 cases, against a mark of 8%), and by 28% in the four with a halogen. On those 14, rev-vdW-DF2 erred by 12% and RPBE by 5%. They take the lowest calculated coverage, which can be below the measured one. In r²SCAN+rVV10, eight changes of a work function, ionisation energy or electron affinity were off by a mean 38% (0.51 eV, against a mark of 25%), and 11 of 12 measured signs were right. The largest error was 87% (2.6 eV), for O on diamond, where the search found a rebuilt layer that the real surface needn't have. Against nine measured enthalpies of reactions among main-group gases, the bare electronic energies were off by a mean 2% (0.16 eV) in r²SCAN+rVV10, 8% in RPBE, 5% in rev-vdW-DF2 and 2% in HSE06. Against four of tungsten's fluorides, which also lack spin–orbit coupling, r²SCAN+rVV10 overbound by a mean 7% (0.9 eV). Removal energies haven't been checked against measurements, and aren't etch rates. They can jump by several eV between coverages, with how well the hole heals. Of about 1,600 whose remaining atoms another calculation also reached, a fifth were over 10% lower with the rest in its lowest known form. RPBE's removal energies can be far below the others'. In one test each on Si, TiN and HfO₂, relaxing the slabs in RPBE at its own volume raised them by 1, 5 and 19% (up to 0.65 eV), which closed under a fifth of that difference. A second search, twice as hard and from another seed, ended over 0.05 eV a cell above or below the first in 3 of 78 plain overlayers, and in 33 of 76 rebuilt layers. Those 33 differed by a median 3% of the mean reaction energy (0.04 eV), and four by over 10%. On the same structures and one k-point, VASP differed from our DFT code by a mean 0.7% in both 173 reaction energies (0.01 eV) and 100 removal energies (0.03 eV).", "lowest_structure_in_r²SCAN+rVV10": "The added atoms lie on the surface, and break none of its back bonds.", "reaction_energies_eV (negative is downhill)": [{"reaction": "1/2 O₂(g) → O(surface)", "mean_from_the_starting_surface": {"r²SCAN+rVV10": -5.35, "RPBE": -4.56, "rev-vdW-DF2": -5.03}, "methods_on_its_sign": "they agree"}, {"reaction": "O(g) → O(surface)", "mean_from_the_starting_surface": {"r²SCAN+rVV10": -8.18, "RPBE": -7.46, "rev-vdW-DF2": -8.11}, "methods_on_its_sign": "they agree"}, {"reaction": "H₂O(g) → O(surface) + H₂(g)", "mean_from_the_starting_surface": {"r²SCAN+rVV10": -2.86, "RPBE": -2.2, "rev-vdW-DF2": -2.61}, "methods_on_its_sign": "they agree"}], "taking_off_an_atom": {"about": "The energy to take one atom of the surface into the gas, alone or with ligands from within 5 Å. PET-MAD-S ranked up to 12 unlike atoms that have enough within that reach, mostly with only their own and the nearest others, and DFT relaxed what the easiest of those left behind. That had no further search, so each value is an upper bound on its reaction's energy in this cell. A lone atom was taken from a modified site. Bonds and moves are net changes, since a like atom can drop into the hole. Only these products were tried.", "from_this_surface": [{"leaves_as": "Ta(g)", "its_unpaired_electrons_in_r²SCAN+rVV10": 3, "energy_eV": {"r²SCAN+rVV10": 9.41, "RPBE": 8.35, "rev-vdW-DF2": 9.27}, "methods_on_the_sign": "they agree", "bonds_cut": {"Ta–Ta": 6, "Ta–O": 1}, "net_bonds_gained_by_the_rest": {"Ta–O": 1}, "atoms_tried": 2, "largest_move_of_the_rest_Å": 1.3}], "from_the_starting_surface": [{"leaves_as": "Ta(g)", "its_unpaired_electrons_in_r²SCAN+rVV10": 3, "energy_eV": {"r²SCAN+rVV10": 9.87, "RPBE": 8.85, "rev-vdW-DF2": 9.7}, "methods_on_the_sign": "they agree", "bonds_cut": {"Ta–Ta": 6}, "atoms_tried": 2, "largest_move_of_the_rest_Å": 0.15}]}, "the_modified_layer": {"about": "All in r²SCAN+rVV10, as means over each group. For the surface's own atoms, two numbers are the values before and after the modification. Bonds are judged by distance. A back bond joins two of the starting surface's atoms, other than H and terminal groups, and counts as broken once it's 25% longer or another atom has gone into it. ICOHP (more negative for a stronger covalent bond, and not a bond energy) and the bond order ICOBI come from our DFT code's own, still provisional projection, and compare only between bonds of the same elements. Bader's charges are left out where their basins are in doubt. Löwdin's depend on the projection, and show only trends.", "added_atoms": [{"atoms": "1 O, bonded to 3 Ta", "height_over_those_Å": 1.05, "Bader_charge_e": -1.27, "Löwdin_charge_e": -0.62, "O–Ta": {"length_Å": 2.045, "ICOHP_eV": -4.77, "ICOBI": 0.59}}], "lowest_and_highest_added_atom_over_the_starting_top_Å": [1.12, 1.12], "mean_distance_to_the_nearest_like_added_atom_Å": {"O": 9.32}, "the_surface's_atoms": [{"atoms": "3 Ta, bonded to 1 O of the added atoms", "rise_Å": 0.07, "Bader_charge_e": [-0.12, 0.35], "change_of_Löwdin_charge_e": 0.26, "back_bonds_an_atom": {"before": 6.0, "kept": 6.0}, "kept_back_bonds": {"to": "Ta", "length_Å": [2.825, 2.88], "ICOHP_eV": [-2.38, -2.04], "ICOBI": [0.576, 0.483]}}], "broken_back_bonds_in_the_cell": 0}, "levels_eV": {"work_function_before_and_after": {"r²SCAN+rVV10": [4.94, 4.8], "RPBE": [4.63, 4.5], "rev-vdW-DF2": [4.93, 4.83]}, "its_change": {"r²SCAN+rVV10": -0.15, "RPBE": -0.13, "rev-vdW-DF2": -0.1}}, "other_structures": {"others_that_r²SCAN+rVV10_relaxed_to_within_0.01_to_0.2_eV_a_cell": 0}, "structure": {"about": "Relaxed in r²SCAN+rVV10, in Cartesian Å, and without its 36 deepest atoms.", "cell": [[10.924, 0.0, 0.0], [-3.972, 8.427, 0.0], [0.0, 0.0, 29.0]], "added": ["O 0.67 6.30 12.32"], "others": ["Ta -0.09 7.92 11.28", "Ta 2.41 6.34 11.27", "Ta -0.46 4.98 11.27", "Ta 1.39 0.75 11.24", "Ta 4.50 2.21 11.24", "Ta 4.99 4.92 11.22", "Ta 9.91 2.09 11.22", "Ta 7.48 3.53 11.19", "Ta 5.43 7.71 11.19", "Ta 2.01 3.46 11.18", "Ta 7.92 6.35 11.17", "Ta 6.94 0.74 11.17", "Ta 2.97 1.41 9.00", "Ta -1.49 7.04 8.99", "Ta 5.45 0.01 8.99", "Ta 3.48 4.22 8.98", "Ta 0.49 2.81 8.98", "Ta 3.97 7.02 8.97", "Ta -1.98 4.22 8.97", "Ta 5.97 2.82 8.97", "Ta 10.91 0.00 8.97", "Ta 0.99 5.63 8.96", "Ta 8.44 1.40 8.96", "Ta 6.46 5.62 8.96"]}, "run_times": ["r²SCAN+rVV10 relaxation of the starting surface in our DFT code, with other functionals' single points (60 atoms): 2,063 s on 32 vCPUs (Intel Xeon).", "r²SCAN+rVV10 relaxations of a gas in our DFT code, with other functionals' single points, 5 runs (1 to 3 atoms): 29 to 800 s each on 8 vCPUs (AMD EPYC).", "relaxations with the treatment undone, on the learned potential PET-MAD-S (1.6): 15 s on 32 vCPUs (AMD EPYC 9755).", "r²SCAN+rVV10 relaxations of the surfaces that products leave behind, in our DFT code, with other functionals' single points, 2 runs (59 to 60 atoms): 2,958 to 3,716 s each on 32 vCPUs (AMD EPYC, Intel Xeon).", "basin hopping on the learned potentials PET-MAD-XS and PET-MAD-S (1.6), 2 runs (61 atoms): 461 to 497 s each on 16 vCPUs (AMD EPYC, Intel Xeon).", "r²SCAN+rVV10 relaxations of a coverage's candidates in our DFT code, with other functionals' single points (61 atoms): 8,630 s on 32 vCPUs (Intel Xeon)."]}